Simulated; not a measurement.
{"formula": "Pt3V2Se8", "space_group": "Pbam", "property": "band gap", "method": {"name": "HSE06, without phonons or spin–orbit coupling, but for the values that name the coupling", "program": "dft", "known_error": "In our tests on nine compounds of Pd, Pt or Ir without moments, none an oxide, fluoride or chloride, HSE06 missed the measured gap by 0.3 eV on average, either way."}, "notes": ["HSE06's band edges were sought on its k-mesh, at points where the ground state's bands lie at or near their edges, and where its own levels pointed to a narrower gap. So a place that symmetry doesn't fix is usually taken from those bands, and is only rough.", "The change that spin–orbit coupling makes to the gap is from HSE06 made self-consistent with it.", "Coordinates of k are in the reciprocal axes of the conventional cell."], "values": {"band_gap_eV": 0.8, "gap_type": "indirect", "valence_top_at": "near k = (0, 0.39, 0)", "conduction_bottom_at": "Γ", "least_direct_gap_eV": 0.85, "least_direct_gap_at": "Γ", "band_gap_with_spin_orbit_eV": 0.81, "gap_type_with_spin_orbit": "indirect, but nearly direct", "least_direct_gap_with_spin_orbit_eV": 0.84}, "structure": {"cell": {"a": 10.767, "b": 14.961, "c": 3.55}, "sites": [["Pt", "2a", 0, 0, 0], ["Pt", "4g", 0.135, 0.276, 0], ["V", "4h", 0.2056, 0.8726, 0.5], ["Se", "4g", 0.0408, 0.8407, 0], ["Se", "4g", 0.2262, 0.994, 0], ["Se", "4h", 0.0652, 0.3777, 0.5], ["Se", "4h", 0.2376, 0.709, 0.5]], "relaxed_in": "r²SCAN", "starting_structure": "a guess, made by putting other elements into another crystal's structure, and relaxing or resizing it with learned potentials"}, "ground_state": {"method": "r²SCAN", "program": "dft", "energy_above_hull_meV_per_atom": 56, "band_gap_eV": 0.46, "band_gap_with_spin_orbit_eV": 0.46, "magnetic_order": "none"}, "notes_on_the_results": {"notes": ["At their nearest, the two edges' k-points lie 0.16 Å⁻¹ apart."]}, "run_times": {"this_property": ["HSE06 single point with band energies (26 atoms, 24 k-points, bands at 7 k-points): 68 s on 32 vCPUs (Intel Xeon).", "HSE06 single point with band energies (26 atoms, 10 k-points, bands at 2 k-points): 46 s on 16 vCPUs (Intel Xeon).", "HSE06 single point (26 atoms, 24 k-points): 55 s on 32 vCPUs (Intel Xeon).", "HSE06+SOC single point with band energies (26 atoms, 10 k-points, bands at 2 k-points): 3.4 min on 32 vCPUs (Intel Xeon).", "Together these used 3.1 vCPU-hours."]}}